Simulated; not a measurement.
{"formula": "Ba6AlSb2", "space_group": "P-62m", "property": "Bader charges", "method": {"name": "r²SCAN+rVV10, with Bader's analysis of the density", "program": "our DFT code", "known_error": "In our tests on over 100 crystals, our DFT code's and VASP's mean charges of an element differed by 0.01 e in the median, and by about 0.3 e at most, in perchlorates, where our DFT code's match a calculation with all the electrons."}, "notes": ["Sites are numbered by element in the order of the structure's list, and are given only where an element's atoms differ by 0.05 e or more.", "A Bader charge is not an oxidation state: in a salt it's usually smaller, and in an alloy it also counts how the atoms share the space.", "Our own script averages the atoms' charges, and gives any maximum of the density on a bond between two like atoms of a non-metal or metalloid to those atoms.", "Electrons between the atoms, as in an electride, count as an atom's unless the density has a maximum there.", "The values leave out spin–orbit coupling."], "caution": "The crystal's structure or ground state is in some doubt; see the notes after the results.", "structure": {"cell": {"a": 9.116, "c": 5.307}, "sites": [["Ba", "3f", 0.4222, 0, 0], ["Ba", "3g", 0.7451, 0, 0.5], ["Al", "1a", 0, 0, 0], ["Sb", "2d", "1/3", "2/3", 0.5]], "relaxed_in": "r²SCAN+rVV10", "starting_structure": "a calculated one from the Alexandria database"}, "values": {"mean_charges_e": {"Ba": 1.02, "Al": -2.21, "Sb": -1.95}, "charges_of_unlike_sites_e": {"Ba1": 1.08, "Ba2": 0.95}, "mean_basin_volumes_Å3": {"Ba": 34.9, "Al": 57.6, "Sb": 57.5}}, "ground_state": {"method": "r²SCAN+rVV10", "program": "our DFT code", "energy_above_hull_meV_per_atom": 28, "magnetic_order": "ferromagnetic", "kind_of_order_is_decided_in_this_method": false}, "notes_on_the_results": {"notes": ["The remaining notes are on the crystal's structure and ground state.", "The magnetic order is undecided, since no order with opposed spins was tried. DFT often gives a metal weak moments that the real one lacks, so this one's may not be real."]}, "run_times": {"this_property": ["Our DFT code, r²SCAN+rVV10 single point with Bader charges (9 atoms, 360 k-points, spin-polarised): 67 s on 16 vCPUs (AMD EPYC)."]}}